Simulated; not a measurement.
{"title": "Ga(CH₃)₃(g) → Ga(CH₃)₂* + CH₃*, at the two atoms of one dimer (bare Si and bare Si) on otherwise Cl-covered Si(001)-2×1", "sort": "dissociative adsorption", "process": "epitaxy on Si from the vapour, or its doping, pretreatment or contamination", "equation": "Ga(CH₃)₃(g) → Ga(CH₃)₂* + CH₃*", "surface": "Cl-covered Si(001)-2×1: rows of dimers, eight to a cell. Each dangling bond bears Cl, except at the reacting site. The site is the two atoms of one dimer (Si and Si), which are bare. What it costs to uncover a site isn't counted. In the equation, * marks a group on the surface.", "molecules": ["trimethylgallium"], "series": [{"series": "dissociative adsorption, as the cover of the other sites changes (reaction: Ga(CH₃)₃(g) → Ga(CH₃)₂* + CH₃*; crystal: Si; face: (001)-2×1; at the two atoms of one dimer (bare Si and bare Si))", "what_changes": "the cover of the other sites", "here": "Cl"}, {"series": "dissociative adsorption, as the reaction changes (crystal: Si; face: (001)-2×1; cover of the other sites: Cl; at the two atoms of one dimer (bare Si and bare Si))", "what_changes": "the reaction", "here": "Ga(CH₃)₃(g) → Ga(CH₃)₂* + CH₃*"}, {"series": "dissociative adsorption, as the crystal changes (reaction: Ga(CH₃)₃(g) → Ga(CH₃)₂* + CH₃*; face: (001)-2×1; cover of the other sites: Cl; site: the two atoms of one dimer)", "what_changes": "the crystal", "here": "Si, at the two atoms of one dimer (bare Si and bare Si)"}], "method": {"slab": "The slab has 7 atomic layers, and was built at the bulk's r²SCAN+rVV10 lattice constants. Its lowest two layers are held, as is the underside's ending of H. The top's reconstruction and cover were chosen, and weren't tested against others. For this record DFT relaxed all but the 64 held atoms of the slab's 158 (Si₁₁₂H₃₂Cl₁₄), in a periodic cell of 15.37 by 15.37 Å at 90° (2.36 nm²) that is 27.5 Å high. Any DFT that went into making the slab beforehand, as for its lattice constants, was done in our DFT code, another plane-wave PAW code.", "dft": "Plane-wave PAW DFT in VASP 6.6.1, with a cutoff of 500 eV, the single k-point (0.25, 0.25), Gaussian smearing of 0.02 eV and a dipole correction. Each gas is one molecule in a box, at the same cutoff. The PAW datasets are VASP's C_GW_new, Cl_h, Ga_d, H_GW and Si, whose projectors are applied in real space on slabs. Structures were converged on r²SCAN+rVV10's own forces, to 0.03 eV/Å unless a doubt says otherwise, by our optimiser, in which a learned potential only chooses the next point. Each energy is then a single point from a fresh start, with its total moment held at a whole number. Where a closed shell on a slab had orbitals that polarise easily, or a narrow gap, a start with opposed moments was tried too, and a triplet if that won, if the gap was narrow or, in r²SCAN+rVV10, if one atom had filled and empty levels close together. A molecule with a small gap was tried at other total moments. Other methods began from r²SCAN+rVV10's moments, and on a slab kept an open shell's total. The lowest state is given, and that search can miss a lower one. The values in HSE06-D3(BJ), rev-vdW-DF2 and RPBE are such single points on r²SCAN+rVV10's structures, and not those methods' own minima or saddles. RPBE has no dispersion term, so can put a state that dispersion binds, as it does a large adsorbed molecule, far too high. Short launches in RPBE start each run, seed its spins, and print the charges of r²SCAN+rVV10's orbitals, which they then hold still. Their energies and forces, of which VASP can warn, aren't used.", "search": "Paths were searched with the potential PET-MAD (PET-MAD-S 1.6, learned from r²SCAN without spin), with D3(BJ) added. From 2 choices of reacting atoms it relaxed 100 poses with the bonds half made, tried to climb from 7 of them to saddles, and drove the bonds from 10 other starts, and found 7 paths, repeats included. 2 of the lowest paths were then tried in DFT. The record gives one that runs downhill from the gas if there is one, and otherwise the lowest, preferring those without side reactions. A lower path, or another reaction altogether, may exist. Any barrier between the gas and the path's start wasn't searched for in DFT.", "clusters": "A value “on a cluster” is the slab's in HSE06-D3(BJ), plus the named method's less HSE06-D3(BJ)'s on C3H21GaSi9, which is cut from each structure around the reacting atoms, with H on its 12 cut bonds. A gas is its own cluster. Those runs are PySCF's, all-electron and scalar-relativistic (X2C), with density fitting and no counterpoise correction. The functionals are in x2c-TZVPPall with added diffuse functions, and the VV10 and rVV10 terms are evaluated on densities that were converged without them. Whatever the cluster leaves out, such as most of a molecule's binding by dispersion, stays the hybrid's. As a test of the cut, the change from r²SCAN+rVV10 to HSE06-D3(BJ) in the reaction energy differs by 0.00 eV between cluster and slab, or 0% of that value. In six other cases, ωB97M-V's values on a cluster lay a mean 0.07 eV (6%) from its values on the whole slab in our DFT code, mostly binding more, and 0.19 eV (25%) for one adsorption.", "zero_point_terms": "They are harmonic, from the vibrations of 19 atoms at and around the reacting bonds, with all the others held. Each is for r²SCAN+rVV10's own states, and needn't suit a method whose value is between others. DFT's are from central differences of 0.03 Å, which soften the turning of an X–H, so that a free H₂'s or HF's reads up to about 200i cm⁻¹. "}, "known_errors": ["This sort of step missed our check against measurements. Against 3 measured activation energies of hydrides' and HCl's sticking on Si(001) and Ge(001), with zero-point terms added and the lowest of our mechanisms for each, r²SCAN+rVV10 was off by 0.33 eV on average (98% of their mean size), and too low in each. On the same structures the error was 0.26 eV (77%) in HSE06-D3(BJ), 0.21 eV (62%) in rev-vdW-DF2, 0.19 eV (57%) in RPBE. An apparent activation energy of sticking is only a rough measure of the saddle's energy from the gas. These checks, and any counts of repeated searches, are from calculations in our DFT code, another code. On our DFT code's structures for 81 cases, VASP's barriers and energies differed from that code's by a mean 0.016 eV in r²SCAN+rVV10 (1.4% of their mean size), by 0.009 eV or less in HSE06-D3(BJ) and RPBE (under 1%), and by 0.031 eV in rev-vdW-DF2 (3%). In the 38 quickest of 64 cases that were repeated whole, r²SCAN+rVV10's values differed by a median 0.013 eV (1%). But three of those searches ended with another path or site, and had values up to fourfold, or 1.5 eV, apart.", "In 94 random steps of this kind, a second search with two to four times the tries found a path more than 0.1 eV lower, or one with no barrier, in 6, where barriers averaged 1.0 eV. Six slower ones hadn't ended, and neither search can find a mechanism that wasn't among its routes.", "In our DFT code, a finer k-mesh moved barriers and reaction energies by under 0.01 eV on average (under 1%), and by 0.17 eV at most.", "Energies are electronic ones, extrapolated to no smearing, with no zero-point, thermal or entropy terms and no spin–orbit coupling. They hold for this slab and coverage, and the slab's size wasn't varied for this case."], "reacting_bonds": {"site_and_mechanism": "Ga(CH₃)₂ goes to a surface Si atom and CH₃ to the other", "bonds_to_form": ["Ga159–Si11", "C160–Si12"], "bonds_to_break": ["Ga159–C160"]}, "outcome": "No barrier was found along this path. DFT followed it downhill to the reacted state. It starts 0.34 eV below the reactants apart, with the gas's nearest atom 3.1 Å from one of the surface's. The gas can also stay whole, as the adsorbed complex, and the barrier from that is unknown.", "values": [{"quantity": "barrier from the path's start to its end", "definition": "No saddle was found, in r²SCAN+rVV10. The other methods didn't test that.", "eV": {"r²SCAN+rVV10": 0.0}}, {"quantity": "adsorption energy", "definition": "The energy of the adsorbed complex less that of the reactants apart. It's negative where the gas binds, before it reacts. Only places near the reacting sites were searched.", "eV": {"r²SCAN+rVV10": -1.25, "HSE06-D3(BJ)": -1.34, "rev-vdW-DF2": -1.2, "RPBE": -0.37, "ωB97M-V on a cluster": -1.29}, "agreement": "The slab's 3 methods with dispersion agree on the sign, and span 0.14 eV, or 11% of r²SCAN+rVV10's value. RPBE, without dispersion, has the same sign as r²SCAN+rVV10.", "zero_point_term_to_add_eV": {"r²SCAN+rVV10": 0.09}}, {"quantity": "reaction energy", "definition": "The energy of the path's end less that of the reactants apart. It's negative where the step releases energy. The product is the minimum in which this path ends, and may not be the lowest.", "eV": {"r²SCAN+rVV10": -3.17, "HSE06-D3(BJ)": -3.23, "rev-vdW-DF2": -2.93, "RPBE": -1.89, "ωB97M-V on a cluster": -3.17}, "agreement": "The slab's 3 methods with dispersion agree on the sign, and span 0.30 eV, or 9% of r²SCAN+rVV10's value. RPBE, without dispersion, has the same sign as r²SCAN+rVV10.", "zero_point_term_to_add_eV": {"r²SCAN+rVV10": 0.12}}], "notes": ["HSE06-D3(BJ)'s exact exchange is on VASP's coarser grid (PRECFOCK = Fast). "], "states": {"about": "All of these are r²SCAN+rVV10's, unless a key names another method. An atom's number is its place in the cell, and a bonded neighbour is any atom within about 1.3 times the sum of the covalent radii, which at a saddle can be a mere contact. Energies count from the surface before the step, with any arriving gas far away. A slab's gap and edges are those of the whole thin slab at its k-points, surface states and underside included, so they aren't the material's own. Those points omit Γ, so they can overstate even the slab's gap, and serve only to compare states. Where a molecule has no bound empty level, its LUMO is a state of its box. The dipole is the whole cell's, and is positive where its positive end is on top. Bader's charges are left out where their basins were doubtful, and on a slab with covalent bonds between like atoms, where their signs can mislead. Hirshfeld's are on another scale, and are usually several times smaller. ", "in_order": [{"state": "the surface before the step", "is": "a minimum", "bonded_neighbours_Å": {"Si11": "Si12 2.30, Si27 2.38, Si23 2.38", "Si12": "Si11 2.30, Si28 2.33, Si24 2.33"}, "hirshfeld_charges_e": {"Si11": -0.05, "Si12": 0.1}, "gap_eV": {"r²SCAN+rVV10": 1.17, "HSE06-D3(BJ)": 1.56}, "band_edges_from_the_vacuum_eV": {"r²SCAN+rVV10": {"highest_filled": -6.06, "lowest_empty": -4.9}, "HSE06-D3(BJ)": {"highest_filled": -6.32, "lowest_empty": -4.76}}, "dipole_e_Å": -1.1}, {"state": "the arriving gas", "is": "a molecule of GaC₃H₉", "lengths_Å": {"Ga159–C160": 1.96}, "bonded_neighbours_Å": {"Ga159": "C168 1.96, C164 1.96, C160 1.96", "C160": "H163 1.09, H162 1.09, H161 1.10, Ga159 1.96"}, "hirshfeld_charges_e": {"Ga159": 0.48, "C160": -0.25}, "homo_lumo_gap_eV": {"r²SCAN+rVV10": 5.42, "HSE06-D3(BJ)": 6.16}}, {"state": "the adsorbed complex", "is": "a minimum off the path, the lowest that was found with the gas whole, which may lie at another site", "energy_eV": -1.25, "lengths_Å": {"Ga159–C160": 2.33, "C160–Si11": 1.95, "H163–Si11": 2.37}, "bonded_neighbours_Å": {"Si11": "C160 1.95, Si23 2.36, Si27 2.36, Si12 2.42", "Ga159": "C168 1.92, C164 1.92, C160 2.33", "C160": "H161 1.09, H162 1.10, H163 1.11, Si11 1.95, Ga159 2.33", "H163": "C160 1.11"}, "hirshfeld_charges_e": {"Si11": 0.1, "Ga159": 0.6, "C160": -0.19, "H163": 0.03}, "gap_eV": {"r²SCAN+rVV10": 1.29, "HSE06-D3(BJ)": 1.66}, "dipole_e_Å": 0.28, "other_bonds_since_the_reactants": "Si11–C160 formed"}, {"state": "the path's start", "is": "no minimum, but the point from which DFT's free relaxation began, as the potential's search placed it", "energy_eV": -0.34, "lengths_Å": {"Ga159–Si11": 4.5, "C160–Si12": 3.9, "Ga159–C160": 1.97}}, {"state": "the path's end", "is": "a minimum", "energy_eV": -3.17, "lengths_Å": {"Ga159–Si11": 2.45, "C160–Si12": 1.88, "Ga159–C160": 3.85}, "bonded_neighbours_Å": {"Si11": "Si27 2.37, Si23 2.38, Si12 2.43, Ga159 2.45", "Si12": "C160 1.88, Si28 2.36, Si24 2.36, Si11 2.43", "Ga159": "C168 1.95, C164 1.96, Si11 2.45", "C160": "H162 1.09, H163 1.09, H161 1.09, Si12 1.88"}, "hirshfeld_charges_e": {"Si11": -0.03, "Si12": 0.12, "Ga159": 0.36, "C160": -0.21}, "gap_eV": {"r²SCAN+rVV10": 1.83, "HSE06-D3(BJ)": 2.28}, "dipole_e_Å": -0.75}]}, "structures": {"about": "Positions in Å of the reacting groups and the atoms that hold them, with the vacuum along +z. The slab is periodic in its plane, so two bonded atoms may be printed a cell apart. The minima and saddles are r²SCAN+rVV10's.", "the path's start": "Si11 8.25 7.69 15.24; Si12 10.46 7.69 14.58; Si23 7.80 5.83 13.81; Si24 11.44 5.73 13.77; Si27 7.80 9.54 13.81; Si28 11.44 9.64 13.77; Ga159 9.40 7.64 19.59; C160 11.00 7.73 18.44; H161 11.88 7.76 19.09; H162 11.09 6.84 17.81; H163 11.01 8.63 17.82; C164 8.79 5.90 20.27; H165 9.07 5.82 21.33; H166 7.70 5.82 20.24; H167 9.22 5.05 19.74; C168 8.53 9.28 20.23; H169 8.55 9.30 21.33; H170 9.01 10.19 19.86; H171 7.48 9.29 19.94", "the path's end": "Si11 8.39 7.70 15.12; Si12 10.82 7.70 15.04; Si23 7.80 5.82 13.79; Si24 11.42 5.80 13.78; Si27 7.80 9.57 13.80; Si28 11.42 9.58 13.75; Ga159 7.83 7.64 17.50; C160 11.61 7.75 16.75; H161 12.69 7.92 16.65; H162 11.46 6.82 17.29; H163 11.20 8.57 17.34; C164 8.96 6.51 18.64; H165 9.62 7.16 19.22; H166 8.32 5.97 19.34; H167 9.57 5.78 18.10; C168 6.53 8.77 18.42; H169 5.89 8.13 19.04; H170 7.09 9.43 19.09; H171 5.91 9.38 17.77"}, "run_times": ["relaxations with the learned potential PET-MAD and D3(BJ) (158 atoms): 81 s on 8 vCPUs (AMD EPYC).", "search for the step's paths with the learned potential PET-MAD and D3(BJ) (171 atoms): 3,448 s on 16 vCPUs (AMD EPYC).", "single points of a molecule or a capped cluster in HSE06-D3(BJ), ωB97M-V, r²SCAN+rVV10, in a triple-zeta basis, in PySCF, 2 runs (13 to 21 atoms): 43 to 218 s each on 8 vCPUs (AMD EPYC, Intel Xeon).", "single points of a molecule or a capped cluster in HSE06-D3(BJ), ωB97M-V, r²SCAN+rVV10, in a triple-zeta basis, in PySCF, 2 runs (34 atoms): 494 to 609 s each on 16 vCPUs (Intel Xeon)."]}